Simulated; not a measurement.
{"material": "amorphous SiO₂/largely crystalline HfO₂ with an oxide layer of 75% La and 25% Ga", "family": "dipole layers between amorphous silica and largely crystalline hafnia", "design": {"dopant": "La", "codopant": "Ga", "share": 25}, "added_cations_1e14_per_cm2": {"Ga": 1.81, "La": 5.44}, "method": "Learned potentials made this structure. NEP89 quenched the two films, and PET-MAD relaxed them, and then, with every mass set to 25 u, melted the middle of the stack at 5000 K, held it at 3200 K for 4.5 ps, cooled it to 1400 K in 9 ps and then to 100 K, and relaxed it. r²SCAN at 500 eV (PAW, Γ point, dipole correction) then relaxed it for up to 12 steps, towards 0.12 eV/Å. Atoms tagged 0 stayed where the potentials put them, and those tagged 2 moved as one body. The undoped stacks' and crystalline oxides' values were calculated beforehand in the DFT code, with the same PAW files. A threshold shift is the vacuum step of a blank, which is the same stack with a layer of HfO₂, less this stack's.", "check_against_measurements": "This method missed its check: for six elements, differences between mean shifts were 0.32 V off, where 0.25 was allowed and predicting no change gives 0.44. That supports a large change's direction, and not its size. The other quantities are unchecked. No measured shift was compared for Ga.", "limits": "There is no silicon channel, gate metal or fixed charge, and the layer was put at the interface by hand. The potentials have no explicit long-range electrostatics. PET-MAD's energies favour large dipoles more than r²SCAN's do, so it probably exaggerates differences between layers. The slab's free faces can set its gap. The melt's height is fixed by an assumed volume for each oxide, which the added thickness mostly repeats.", "note": "This is one small glass. Its step scatters from glass to glass by 0.6 to 1.2 V, depending on the layer, so only the mean of many is a prediction. A state's shares are as the DFT code divides it among the atoms, and another division would give other shares.", "zero_of_the_shifts": "The blank only adds HfO₂ to HfO₂, which should shift nothing, yet its vacuum step lies 0.26 ± 0.05 V from that of the stack with no layer, for an unknown cause. So the zero of these shifts is unsure by about that much, and those from the blank were mostly more negative than the measured ones.", "threshold_shift_of_all_cells_V": {"mean": -0.557, "standard_error": 0.062, "cells": 128, "mean_from_the_stack_with_no_layer": -0.292}, "r2SCAN": {"vacuum_step_hafnia_less_silica_eV": -0.378, "slab_gap_eV": 4.074, "highest_filled_state_shares": {"O": 0.95, "Si": 0.0, "Hf": 0.05, "Ga": 0.0, "La": 0.0}, "lowest_empty_state_shares": {"O": 0.48, "Si": 0.07, "Hf": 0.05, "Ga": 0.03, "La": 0.37}, "threshold_shift_V": -1.083, "largest_force_left_eV_per_angstrom": 0.088, "dopants": {"Ga": {"effective_coordination_number": 3.89, "oxygen_bond_angstrom": 1.851, "share_of_its_oxygens_on_Si": 0.75, "share_of_its_oxygens_on_Hf": 0.25}, "La": {"effective_coordination_number": 4.74, "oxygen_bond_angstrom": 2.407, "share_of_its_oxygens_on_Si": 0.48, "share_of_its_oxygens_on_Hf": 0.59}}, "Si_O_Si_bridges": 41, "oxygens_on_one_Si": 14, "O_O_bonds": 0}, "structure_from_the_learned_potentials": {"cell_angstrom": [10.5, 10.5, 29.0], "elements": "O Si O O O O O O O O O O O Si Si Si O O Si Si O O O O Si Si O Si Si O Si O Si O O O O Si O Si Si O O O Si O O O O O Si O O O O O O O Si O Si O Si O O Si Si Si Si O O O Hf O O Hf Hf O O O O O O O O O O O O Hf O O O Hf O Hf O O O O O O Hf O Hf O O Hf Hf Hf O O Hf O O O Hf Hf O O O O Hf O Hf Hf O Hf O Hf O Hf O O Hf Hf O O O Hf O O O Hf Ga O La O O Ga O La O La O La O La O La O O O O", "tags": "01100111000100001100110111110001100100111000001010010110000111100011001111121122222111212221111211212221112211212222112211212122112221122211121211111111111111111111", "positions_angstrom": [[9.02, 7.674, 5.95], [7.752, 7.847, 12.227], [2.771, 7.643, 10.742], [6.569, 7.898, 8.56], [5.704, 0.952, 7.602], [6.23, 7.56, 12.815], [5.627, 4.185, 12.2], [2.789, 1.804, 9.32], [7.184, 9.766, 6.012], [5.627, 4.313, 5.384], [6.888, 3.154, 7.269], [10.328, 4.699, 12.316], [9.786, 10.264, 5.91], [10.114, 6.482, 6.288], [3.222, 9.884, 6.23], [6.782, 3.162, 5.641], [6.23, 1.445, 18.232], [0.941, 6.331, 13.814], [4.653, 4.762, 6.65], [9.652, 3.538, 5.925], [5.551, 5.715, 10.118], [0.488, 7.867, 10.178], [3.261, 10.345, 7.782], [5.788, 2.959, 9.649], [5.278, 4.19, 10.643], [1.719, 6.849, 9.732], [1.827, 10.148, 10.22], [9.921, 5.75, 13.514], [9.175, 4.836, 8.547], [6.327, 1.685, 5.15], [5.993, 0.391, 6.078], [7.579, 10.207, 10.212], [1.594, 8.771, 11.019], [0.166, 2.249, 5.783], [3.303, 5.57, 6.226], [1.456, 5.353, 10.243], [5.41, 5.811, 7.616], [2.508, 6.942, 6.642], [6.641, 1.166, 12.285], [7.436, 1.308, 17.023], [7.757, 8.827, 9.344], [2.224, 7.022, 8.235], [3.272, 8.268, 6.15], [9.987, 6.098, 7.88], [8.67, 9.215, 6.441], [1.891, 0.118, 5.609], [9.309, 1.027, 12.017], [4.352, 3.371, 7.486], [8.034, 9.373, 12.684], [10.084, 5.055, 5.478], [0.534, 0.724, 6.313], [9.687, 4.176, 9.908], [1.067, 7.062, 5.931], [3.333, 1.581, 11.968], [4.085, 4.639, 15.241], [8.748, 9.251, 8.062], [8.274, 3.358, 5.069], [9.363, 3.619, 7.508], [5.638, 2.512, 8.075], [4.423, 3.58, 17.526], [7.896, 0.275, 11.782], [3.594, 7.267, 13.464], [0.414, 4.298, 10.898], [4.597, 10.316, 5.51], [0.81, 0.624, 7.942], [6.348, 6.304, 8.816], [2.844, 2.501, 10.757], [4.898, 8.299, 13.514], [2.168, 0.381, 8.832], [7.698, 5.417, 8.811], [8.007, 7.744, 10.605], [3.634, 3.922, 10.695], [9.995, 5.294, 19.651], [9.475, 9.069, 17.799], [3.548, 0.668, 16.246], [2.115, 0.695, 23.498], [2.864, 7.18, 18.937], [1.372, 5.864, 19.258], [3.864, 7.094, 23.93], [3.864, 9.9, 23.871], [7.363, 9.902, 23.878], [7.366, 1.844, 23.929], [3.865, 4.651, 23.876], [7.942, 0.19, 19.752], [6.548, 4.843, 18.423], [4.132, 3.355, 20.298], [9.105, 4.698, 21.922], [8.624, 6.772, 19.496], [9.114, 7.419, 22.115], [9.114, 0.697, 23.501], [5.613, 9.946, 21.917], [3.584, 7.051, 17.03], [0.601, 0.963, 19.552], [5.68, 10.305, 19.627], [0.434, 8.68, 20.287], [2.115, 5.945, 23.503], [4.798, 2.243, 14.267], [4.484, 6.123, 19.292], [9.104, 9.946, 21.917], [1.962, 2.965, 14.313], [7.362, 4.653, 23.884], [5.614, 4.697, 21.922], [5.616, 0.696, 23.502], [9.741, 4.435, 18.004], [6.456, 6.637, 19.441], [3.572, 8.568, 20.261], [3.864, 1.842, 23.928], [0.365, 3.282, 22.403], [0.346, 9.562, 16.356], [2.106, 10.142, 19.828], [2.112, 4.693, 21.92], [7.511, 2.998, 20.234], [3.866, 8.531, 22.4], [2.115, 2.167, 22.111], [5.615, 7.418, 22.117], [2.112, 9.942, 21.915], [3.402, 2.613, 15.838], [9.153, 1.798, 19.758], [0.362, 9.901, 23.868], [0.366, 7.094, 23.928], [1.77, 2.908, 17.045], [0.126, 0.769, 15.36], [0.365, 8.53, 22.399], [2.076, 8.954, 15.352], [7.365, 3.287, 22.406], [9.025, 8.874, 19.656], [7.366, 7.095, 23.931], [3.865, 3.282, 22.402], [0.058, 3.393, 20.313], [5.72, 3.228, 19.147], [0.366, 1.842, 23.928], [9.113, 5.948, 23.506], [5.617, 2.169, 22.117], [6.956, 8.518, 20.225], [3.838, 9.252, 16.538], [5.616, 5.946, 23.506], [9.115, 2.17, 22.114], [0.364, 4.652, 23.874], [5.076, 9.378, 18.086], [5.078, 5.587, 16.896], [3.804, 0.713, 19.721], [2.115, 7.416, 22.113], [2.109, 9.106, 18.011], [7.364, 8.536, 22.403], [1.86, 7.911, 13.908], [5.197, 8.588, 15.104], [0.795, 1.068, 13.169], [9.874, 8.394, 15.231], [6.472, 5.767, 15.516], [4.918, 1.0, 12.93], [8.88, 1.69, 17.791], [7.626, 8.155, 15.878], [1.305, 9.114, 12.559], [3.127, 4.737, 13.284], [7.376, 10.358, 16.39], [2.182, 3.193, 19.217], [6.39, 7.242, 17.654], [10.116, 3.148, 16.179], [4.511, 9.712, 12.85], [6.725, 3.894, 14.264], [7.432, 2.539, 15.967], [1.292, 2.942, 11.187], [8.778, 6.806, 12.96], [9.255, 4.811, 14.625]]}, "structure_after_r2SCAN": {"cell_angstrom": [10.5, 10.5, 29.0], "elements": "O Si O O O O O O O O O O O Si Si Si O O Si Si O O O O Si Si O Si Si O Si O Si O O O O Si O Si Si O O O Si O O O O O Si O O O O O O O Si O Si O Si O O Si Si Si Si O O O Hf O O Hf Hf O O O O O O O O O O O O Hf O O O Hf O Hf O O O O O O Hf O Hf O O Hf Hf Hf O O Hf O O O Hf Hf O O O O Hf O Hf Hf O Hf O Hf O Hf O O Hf Hf O O O Hf O O O Hf Ga O La O O Ga O La O La O La O La O La O O O O", "tags": "01100111000100001100110111110001100100111000001010010110000111100011001111121122222111212221111211212221112211212222112211212122112221122211121211111111111111111111", "positions_angstrom": [[9.02, 7.674, 5.95], [7.898, 7.823, 12.175], [2.851, 7.638, 10.704], [6.569, 7.898, 8.56], [5.704, 0.952, 7.602], [6.38, 7.505, 12.719], [5.737, 4.161, 12.179], [2.818, 1.801, 9.296], [7.184, 9.766, 6.012], [5.627, 4.313, 5.384], [6.888, 3.154, 7.269], [10.37, 4.655, 12.289], [9.786, 10.264, 5.91], [10.114, 6.482, 6.288], [3.222, 9.884, 6.23], [6.782, 3.162, 5.641], [6.677, 1.32, 18.107], [1.139, 6.301, 13.664], [4.653, 4.762, 6.65], [9.652, 3.538, 5.925], [5.562, 5.711, 10.115], [0.545, 7.844, 10.223], [3.261, 10.345, 7.782], [5.818, 2.949, 9.64], [5.336, 4.182, 10.644], [1.767, 6.834, 9.744], [1.852, 10.134, 10.21], [10.09, 5.758, 13.474], [9.175, 4.836, 8.547], [6.327, 1.685, 5.15], [5.993, 0.391, 6.078], [7.626, 10.182, 10.2], [1.677, 8.756, 11.02], [0.166, 2.249, 5.783], [3.303, 5.57, 6.226], [1.51, 5.33, 10.219], [5.41, 5.811, 7.616], [2.508, 6.942, 6.642], [6.804, 1.173, 12.25], [7.867, 1.18, 16.902], [7.78, 8.806, 9.338], [2.224, 7.022, 8.235], [3.272, 8.268, 6.15], [9.987, 6.098, 7.88], [8.67, 9.215, 6.441], [1.891, 0.118, 5.609], [9.46, 0.984, 11.936], [4.352, 3.371, 7.486], [8.167, 9.348, 12.63], [10.084, 5.055, 5.478], [0.534, 0.724, 6.313], [9.726, 4.177, 9.893], [1.067, 7.062, 5.931], [3.443, 1.539, 11.91], [4.374, 4.567, 15.206], [8.748, 9.251, 8.062], [8.274, 3.358, 5.069], [9.363, 3.619, 7.508], [5.638, 2.512, 8.075], [4.79, 3.452, 17.445], [8.034, 0.254, 11.743], [3.77, 7.25, 13.416], [0.469, 4.274, 10.876], [4.597, 10.316, 5.51], [0.81, 0.624, 7.942], [6.348, 6.304, 8.816], [2.911, 2.488, 10.74], [5.084, 8.264, 13.449], [2.168, 0.381, 8.832], [7.698, 5.417, 8.811], [8.112, 7.71, 10.549], [3.694, 3.913, 10.698], [10.328, 5.176, 19.58], [9.85, 8.833, 17.711], [3.828, 0.614, 16.199], [2.555, 0.583, 23.388], [3.168, 7.107, 18.867], [1.708, 5.73, 19.145], [4.304, 6.982, 23.82], [4.304, 9.789, 23.761], [7.802, 9.791, 23.769], [7.805, 1.732, 23.819], [4.304, 4.539, 23.766], [8.406, 0.052, 19.622], [6.873, 4.753, 18.393], [4.578, 3.246, 20.213], [9.544, 4.586, 21.812], [8.928, 6.63, 19.47], [9.553, 7.307, 22.005], [9.553, 0.585, 23.391], [6.052, 9.834, 21.807], [3.889, 6.982, 16.969], [1.028, 0.868, 19.463], [6.109, 10.182, 19.505], [0.866, 8.545, 20.173], [2.554, 5.834, 23.393], [4.998, 2.181, 14.194], [4.773, 6.006, 19.182], [9.543, 9.834, 21.807], [2.167, 2.962, 14.289], [7.802, 4.542, 23.774], [6.053, 4.586, 21.812], [6.055, 0.584, 23.392], [9.99, 4.358, 17.939], [6.76, 6.537, 19.423], [4.007, 8.471, 20.15], [4.304, 1.73, 23.819], [0.805, 3.17, 22.293], [0.625, 9.5, 16.268], [2.549, 10.089, 19.742], [2.552, 4.581, 21.81], [7.933, 2.873, 20.124], [4.306, 8.419, 22.29], [2.555, 2.055, 22.001], [6.054, 7.307, 22.007], [2.551, 9.83, 21.806], [3.673, 2.56, 15.804], [9.584, 1.678, 19.639], [0.802, 9.789, 23.758], [0.805, 6.982, 23.819], [2.079, 2.89, 17.009], [0.408, 0.721, 15.282], [0.805, 8.419, 22.289], [2.363, 8.902, 15.317], [7.804, 3.175, 22.296], [9.434, 8.715, 19.573], [7.806, 6.983, 23.821], [4.305, 3.17, 22.292], [0.465, 3.292, 20.205], [6.138, 3.082, 19.044], [0.806, 1.73, 23.818], [9.553, 5.836, 23.396], [6.056, 2.057, 22.007], [7.336, 8.428, 20.11], [4.147, 9.199, 16.48], [6.055, 5.835, 23.397], [9.554, 2.058, 22.005], [0.803, 4.54, 23.764], [5.48, 9.326, 17.937], [5.373, 5.515, 16.887], [4.257, 0.623, 19.638], [2.554, 7.304, 22.003], [2.488, 9.04, 17.949], [7.804, 8.424, 22.293], [2.027, 7.887, 13.881], [5.472, 8.538, 15.015], [0.963, 1.05, 13.119], [10.212, 8.332, 15.099], [6.739, 5.68, 15.476], [5.071, 0.958, 12.846], [9.307, 1.575, 17.666], [7.933, 7.996, 15.82], [1.46, 9.113, 12.561], [3.317, 4.734, 13.293], [7.841, 10.224, 16.276], [2.61, 3.203, 19.164], [6.693, 7.135, 17.628], [10.443, 3.148, 16.095], [4.689, 9.67, 12.769], [6.912, 3.79, 14.23], [7.818, 2.399, 15.83], [1.357, 2.922, 11.15], [8.946, 6.816, 12.922], [9.478, 4.88, 14.652]]}, "run_times": ["melt and quench of 2 cells with the learned potential PET-MAD, 64 runs (164 atoms): 2,234 to 7,259 s each on 4 vCPUs (AMD EPYC, Intel Xeon).", "r²SCAN relaxation, 128 runs (164 atoms): 120 to 1,363 s each on 16 vCPUs (AMD EPYC, Intel Xeon).", "HSE06 single point, 4 runs (164 atoms): 431 to 812 s each on 16 vCPUs (AMD EPYC, Intel Xeon)."]}